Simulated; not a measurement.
{"formula": "RbPuCl5", "space_group": "C2/c", "property": "magnetic ground state among collinear orders", "method": {"name": "r²SCAN+rVV10", "program": "dft", "known_error": "On compounds of Ce, Yb and the actinides in our tests, it told rightly whether a magnet has a net moment or is an antiferromagnet in 29 of 41, and gave moments to 30 of 43 that have no magnetic order."}, "notes": ["The moments are spins alone, and a site's is that within a sphere whose radius is about 0.4 of its atom's shortest bond.", "A label such as Cl3 counts that element's sites, in the structure's order.", "The values with spin–orbit coupling rest on a further run, with no atom moved and the spins started along c. All the others leave it out. A small change in an actinide's spin doesn't show that the coupling matters little.", "A partly filled 5f shell has several states in r²SCAN, and a calculation can end in one that is up to 0.1 eV per atom above the lowest, with another gap and another ranking of the magnetic orders.", "The moments on plutonium are the spins alone, without the orbital moment, which opposes the spin and is usually as large or larger. The real moments on plutonium, and their order, may be quite different, or they may vanish.", "r²SCAN puts the filled 5f levels of plutonium too high and the empty ones too low, so the real gap may be much wider than r²SCAN's, as it was by 1.5 to 2 eV in our tests of three dioxides."], "caution": "Some of these results are doubtful; see the notes after them.", "structure": {"cell": {"a": 11.662, "b": 7.301, "c": 10.956, "beta": 114.64}, "sites": [["Rb", "4e", 0, 0.5001, 0.25], ["Pu", "4a", 0, 0, 0], ["Cl", "4e", 0, 0.0253, 0.25], ["Cl", "8f", 0.1215, 0.3022, 0.042], ["Cl", "8f", 0.1963, 0.193, 0.6169]], "relaxed_in": "r²SCAN+rVV10", "starting_structure": "a calculated one from the Alexandria database"}, "values": {"magnetic_order": "ferromagnetic", "kind_of_order_is_decided_in_this_method": false, "net_moment_μB_per_formula_unit": 4.0, "magnetisation_T": 0.22, "site_moments_μB": {"Pu": 3.82, "Cl3": -0.03}, "with_spin_orbit": {"sizes_of_spin_moments_μB": {"Pu": 3.64}, "net_spin_moment_μB_per_formula_unit": 3.85}, "without_it_on_the_same_k_points": {"sizes_of_spin_moments_μB": {"Pu": 3.82}, "net_spin_moment_μB_per_formula_unit": 4.0}, "list_of_orders": [{"order": "parallel spins", "energy_meV_per_magnetic_atom": 0}, {"order": "spins opposed in none of the Pu–Pu pairs at 5.48 Å and all at 6.88 Å", "energy_meV_per_magnetic_atom": 0.3}, {"order": "spins opposed in none of the Pu–Pu pairs at 5.48 Å and half at 6.88 Å", "energy_meV_per_magnetic_atom": 0.6}, {"order": "spins opposed in half of the Pu–Pu pairs at 5.48 Å and none at 6.88 Å", "energy_meV_per_magnetic_atom": 2.3}, {"order": "spins opposed in all of the Pu–Pu pairs at 5.48 Å and none at 6.88 Å", "energy_meV_per_magnetic_atom": 4.5}]}, "ground_state": {"method": "r²SCAN+rVV10", "program": "dft", "energy_above_hull_meV_per_atom": 56}, "notes_on_the_results": {"notes": ["By their coarse meshes of k-points, the list's energies can be several meV off.", "The crystal's relaxation moved far from the starting structure.", "The magnetic order is undecided, since the lowest states are too close to rank with confidence. One of them has opposed spins and no net moment, and the values are for another. The pairs that Cl bridges at over 140° are Pu–Cl–Pu at 5.48 Å (172°).", "This is the lowest state found from 13 collinear starts. The list's distances and energies, per Pu, are from rougher runs with fewer k-points, on the structure relaxed from parallel spins. With the full k-points, and relaxed only where that promised a gain, the best other state lies 0.3 meV per Pu higher. The gap depends on the order: in r²SCAN+rVV10 and on the same k-points, another state, with opposed spins and no net moment, has a gap that is 0.07 eV wider. In the rougher runs, an opposed order at +2.8 meV per Pu has a gap in r²SCAN+rVV10 that is 0.14 eV wider than parallel spins'. The list leaves out further states, from +2.8 up."]}}